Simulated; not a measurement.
{"what": "The least recoil energy that knocks F off a surface, as in sputtering and in the ion step of plasma atomic layer etching", "surface": "fluorinated α-Al₂O₃(1-102), with 8.2 terminal F and 8.2 bridging F per nm²", "kick": "It's given to the F atom, along the outward normal.", "series": "Other records change the material, its ending, the modifier, its coverage, the kicked atoms or the angle.", "method": "Born–Oppenheimer molecular dynamics in plane-wave PAW DFT, with r²SCAN in VASP, a cutoff of 400 eV and no dipole correction. It has Γ alone, Gaussian smearing of 0.08 eV, whose free energy it follows, and the PAW files Al, F and O.", "search": "The kicked atoms are given one common velocity, and the rest start still, at 0 K. Velocity Verlet moves them on VASP's forces, with no thermostat and a time step that keeps each move under about 0.1 Å. As bonds stretch, the electrons are solved again from spin-polarised starts, and a lower state is taken. A trial near the threshold then goes back to about where that state became the lower. The energy that it still gains is added to the outward motion of the kicked atoms and their ligands. A trial ends once the leading atom has turned back, or has come clear, with whatever it carries, by 2.5 Å more than the covalent radii's sum and at least 4 Å, or by 0.8 Å less once it's over the whole slab and pulled by under 0.2 eV/Å. One that does neither in 1.6 ps or 700 steps, or that nears the slab's next image, counts as not leaving. One that is clear counts as leaving if it has energy to spare. That is its kinetic energy along the normal, less the binding that remains and the numerical drift of the total energy, of which a hot molecule, or one with atoms that weren't kicked, is charged only its rise's share. The binding comes from the slab and the fragment calculated apart, each neutral and as it stands. Kicks are tried until one that takes it off and one that doesn't lie within 6%. That assumes that a stronger kick never does less, which can fail where the atom runs into others or can take them with it. Where that seemed likely, a weaker kick was tried too.", "limits": "This is one site and one direction, and counts only the first flight. What leaves is taken to be neutral, and the electrons stay in their lowest state that was found. Their total spin is free to change, which a real flight may be too quick for, and would then cost more. There are no vibrations, which would spread the threshold, and no spin–orbit coupling, which would lower it for a heavy open-shell atom. It isn't the ion energy at which sputtering begins, since an ion passes on only part of its energy, and that has to be turned outwards.", "check_against_measurements": "Three thresholds in r²SCAN were checked against electron-beam damage. A threshold's largest part is the energy to free an atom, which was checked by 24 elements' cohesive energies, without zero-point or spin–orbit terms. In r²SCAN those are a mean of 0.36 eV (6%) off, and the differences between elements 0.51 eV (25%), of which 94% have the right sign. The three thresholds meet the marks that were set beforehand, and those differences miss theirs, of 20%. Neither check has a surface of this sort, so it's unchecked.", "slab": "Al₆₀F₄₀O₇₀, over 122 Å². The slab was cut from the bulk crystal, with 3 layers of five planes, of which the lowest is held. Some of the top layer's O were each exchanged for two F, at places that were sought with the learned potential PET-MAD and ranked in r²SCAN+rVV10. Its back has the same ending, which is held too. A search found a rearranged form of the unmodified surface that r²SCAN+rVV10 puts 1.62 eV a cell lower, which wasn't used. Its lattice is r²SCAN+rVV10's, from our DFT code. Its free atoms were relaxed in r²SCAN in VASP, to a largest force of 0.03 eV/Å.", "threshold_in_r²SCAN": {"eV": 8.31, "between_eV": [8.186, 8.636], "found": "where the spare energy vanishes, by interpolation", "the_F_leaves_just_above_it_as": "F", "ratio_to_the_frozen_removal_energy": 1.19}, "the_kicked_atoms": {"about": "In r²SCAN, before the kick. Bonds are judged by distance, up to 1.25 times the covalent radii's sum, but none is counted between a compound's cations, and only one for an H on a non-metal. Bader's charges scatter by about 0.1 e between like atoms.", "kicked_mass_Da": 19.0, "depth_of_the_F_under_the_highest_atom_Å": 0.01, "bonds_to_the_rest_Å": {"F–Al": [1.63]}, "Bader_charges_e": {"the_kicked_F": -0.81, "mean_of_the_atoms_that_hold_it": {"Al": 2.52}}, "the_slab's_gap_on_these_k_points_eV": 6.21}, "frozen_removal_energy": {"about": "The energy to take the kicked atoms far away with every atom frozen, theirs and the slab's, as single points on the r²SCAN structure. The slab and the free atoms are each neutral, and each the lowest that a few starting spins led to. The other methods start from r²SCAN's electronic states, and only rVV10 has long-range dispersion. Nothing relaxes, so it's more than a desorption energy.", "eV": {"r²SCAN": 7.0, "r²SCAN+rVV10": 7.05, "PBEsol": 7.15, "RPBE": 6.6, "HSE06": 6.76}, "the_methods": "agree that it costs energy", "spread_eV": 0.55, "spread_%_of_r²SCAN's": 7.9, "moments_in_r²SCAN_μB": {"free F": 1, "the slab that is left": 1.0}}, "trials_in_r²SCAN": [{"kick_eV": 8.186, "outcome": "F comes clear, but would fall back", "after_fs": 115, "steps_calculated": 56, "highest_rise_Å": 3.24, "kinetic_energy_along_the_normal_eV": 0.04, "binding_that_remains_eV": 0.16, "spare_eV": -0.22, "gained_by_changes_of_spin_state_eV": 0.02, "drift_of_the_total_energy_%_of_the_kick": 1.2}, {"kick_eV": 8.636, "outcome": "F leaves", "after_fs": 72, "steps_calculated": 42, "highest_rise_Å": 3.31, "kinetic_energy_along_the_normal_eV": 0.73, "binding_that_remains_eV": 0.05, "spare_eV": 0.6, "gained_by_changes_of_spin_state_eV": 0.03, "drift_of_the_total_energy_%_of_the_kick": 0.9}, {"kick_eV": 10.1, "outcome": "F leaves", "after_fs": 47, "steps_calculated": 39, "highest_rise_Å": 3.11, "kinetic_energy_along_the_normal_eV": 2.6, "binding_that_remains_eV": 0.09, "spare_eV": 2.45, "gained_by_changes_of_spin_state_eV": 0.02, "drift_of_the_total_energy_%_of_the_kick": 0.7}], "the_slowest_flight_that_left": {"about": "In r²SCAN, after the kick of 8.636 eV. The rise, the kinetic energy and the pull are along the normal, for the centre of mass of the kicked atoms with any ligands that hung on them, less any that have broken away. Their moment is that within the PAW spheres, which hold only part of it.", "columns": ["fs", "rise_Å", "kinetic_energy_eV", "the_cell's_potential_energy_eV", "pull_back_eV_per_Å", "moment_μB"], "rows": [[6.0, 0.53, 6.66, 1.94, 4.94, 0.0], [13.19, 1.06, 4.25, 4.05, 4.01, 0.0], [20.64, 1.5, 2.69, 5.33, 3.17, 0.0], [32.0, 2.02, 1.62, 6.18, 1.5, 0.56], [46.33, 2.54, 1.05, 6.89, 0.73, 0.7], [63.42, 3.06, 0.79, 7.5, 0.31, 0.78]], "hardest_pull_eV_per_Å": 4.94, "at_a_rise_of_Å": 0.53, "as_F_comes_clear": {"angle_from_the_normal_deg": 16, "kinetic_energy_of_its_sideways_motion_eV": 0.06, "kinetic_energy_of_the_slab_eV": 0.32, "largest_move_of_an_atom_of_the_slab_Å": 0.97}}, "least_energy_of_a_particle_that_could_give_the_kick": {"about": "By the kinematics of one elastic head-on collision, from the r²SCAN threshold. They hold only for one direct hit from behind the atom, as by an electron that has crossed a thin foil, and aren't thresholds for a plasma's ions.", "an_ion_eV": {"He": 14.4, "Ne": 8.32, "Ar": 9.51, "Kr": 13.8, "Xe": 18.8}, "an_electron_keV": 67.5}, "tests_of_the_method": {"The frozen removal energy in r²SCAN on a shifted 2×2 mesh": {"eV": 7.01, "difference_eV": 0.01, "difference_%": 0.2}}, "structure": {"about": "In Å, with atoms counted from 0.", "cell": [[10.798, 0.0, 0.0], [0.674, 11.272, 0.0], [0.0, 0.0, 25.8]], "symbols": ["F", "F", "F", "F", "F", "F", "F", "F", "F", "F", "F", "F", "F", "F", "F", "F", "F", "F", "F", "F", "Al", "Al", "Al", "Al", "Al", "Al", "Al", "Al", "Al", "Al", "O", "O", "O", "O", "O", "O", "O", "O", "O", "O", "Al", "Al", "Al", "Al", "Al", "Al", "Al", "Al", "Al", "Al", "O", "O", "O", "O", "O", "O", "O", "O", "O", "O", "O", "O", "O", "O", "O", "O", "O", "O", "O", "O", "Al", "Al", "Al", "Al", "Al", "Al", "Al", "Al", "Al", "Al", "O", "O", "O", "O", "O", "O", "O", "O", "O", "O", "Al", "Al", "Al", "Al", "Al", "Al", "Al", "Al", "Al", "Al", "O", "O", "O", "O", "O", "O", "O", "O", "O", "O", "O", "O", "O", "O", "O", "O", "O", "O", "O", "O", "Al", "Al", "Al", "Al", "Al", "Al", "Al", "Al", "Al", "Al", "O", "O", "O", "O", "O", "O", "O", "O", "O", "O", "Al", "Al", "Al", "Al", "Al", "Al", "Al", "Al", "Al", "Al", "F", "F", "F", "F", "F", "F", "F", "F", "F", "F", "F", "F", "F", "F", "F", "F", "F", "F", "F", "F"], "positions": [[8.85, 0.266, 2.0], [7.095, 7.029, 2.0], [2.911, 9.284, 2.001], [9.453, 8.667, 2.001], [7.024, 4.159, 2.001], [0.482, 4.775, 2.001], [5.269, 10.922, 2.001], [0.411, 1.904, 2.001], [4.666, 2.52, 2.001], [2.84, 6.413, 2.001], [0.738, 9.731, 3.452], [8.594, 2.59, 3.452], [9.107, 5.222, 3.452], [11.023, 7.099, 3.452], [6.838, 9.353, 3.452], [4.922, 7.477, 3.452], [6.678, 0.714, 3.452], [1.98, 0.335, 3.452], [2.493, 2.968, 3.452], [4.409, 4.844, 3.452], [8.525, 0.551, 3.565], [6.77, 7.314, 3.565], [2.585, 9.569, 3.565], [9.871, 8.552, 3.565], [7.442, 4.043, 3.566], [10.954, 5.06, 3.566], [5.686, 10.806, 3.566], [4.34, 2.805, 3.566], [0.829, 1.789, 3.566], [3.258, 6.297, 3.566], [10.214, 0.896, 4.395], [8.458, 7.659, 4.395], [9.231, 10.152, 4.395], [4.273, 9.914, 4.395], [1.844, 5.405, 4.395], [6.802, 5.643, 4.395], [2.617, 7.898, 4.395], [6.029, 3.15, 4.395], [4.372, 1.134, 4.395], [10.986, 3.389, 4.395], [9.479, 2.585, 5.176], [11.045, 10.468, 5.176], [7.724, 9.348, 5.176], [5.294, 4.839, 5.176], [8.616, 5.959, 5.176], [6.187, 1.45, 5.176], [4.431, 8.213, 5.176], [1.11, 7.094, 5.176], [2.002, 3.704, 5.176], [2.865, 0.33, 5.176], [1.796, 1.802, 5.488], [10.84, 8.565, 5.488], [4.226, 6.311, 5.488], [10.433, 5.876, 5.489], [6.655, 10.82, 5.489], [8.41, 4.057, 5.489], [3.819, 3.622, 5.489], [6.248, 8.13, 5.489], [8.004, 1.367, 5.489], [2.063, 10.385, 5.489], [1.723, 6.666, 6.85], [10.092, 2.158, 6.85], [10.35, 10.745, 6.85], [8.337, 8.922, 6.85], [5.908, 4.413, 6.85], [4.152, 11.176, 6.851], [3.736, 8.49, 6.85], [5.493, 1.727, 6.85], [1.308, 3.98, 6.85], [7.922, 6.235, 6.85], [2.651, 9.948, 7.192], [11.021, 5.439, 7.192], [1.108, 2.052, 7.192], [7.722, 4.308, 7.192], [4.407, 3.185, 7.192], [8.592, 0.932, 7.191], [5.967, 11.071, 7.192], [10.152, 8.817, 7.192], [6.837, 7.694, 7.192], [3.538, 6.562, 7.192], [9.529, 4.603, 7.912], [1.159, 9.112, 7.911], [7.1, 0.094, 7.911], [2.915, 2.347, 7.911], [5.344, 6.857, 7.911], [1.231, 0.346, 7.911], [7.845, 2.602, 7.912], [6.089, 9.364, 7.911], [3.66, 4.856, 7.911], [10.274, 7.111, 7.912], [11.211, 10.783, 8.633], [1.28, 7.406, 8.633], [6.354, 1.764, 8.633], [8.783, 6.273, 8.632], [9.649, 2.897, 8.633], [5.465, 5.152, 8.632], [2.169, 4.017, 8.632], [7.894, 9.661, 8.632], [3.036, 0.642, 8.633], [4.598, 8.527, 8.633], [1.083, 5.477, 8.975], [7.696, 7.731, 8.975], [5.267, 3.222, 8.975], [7.28, 5.046, 8.976], [9.709, 9.555, 8.975], [3.511, 9.985, 8.975], [9.451, 0.969, 8.975], [0.666, 2.791, 8.975], [3.096, 7.3, 8.975], [4.851, 0.536, 8.976], [5.186, 8.093, 10.335], [6.941, 1.33, 10.336], [1.002, 10.348, 10.334], [9.372, 5.839, 10.336], [7.208, 9.913, 10.335], [4.778, 5.403, 10.335], [2.756, 3.584, 10.335], [2.349, 0.895, 10.336], [8.963, 3.149, 10.336], [0.594, 7.658, 10.337], [0.39, 5.754, 10.651], [1.28, 2.365, 10.651], [10.324, 9.131, 10.652], [7.895, 4.62, 10.652], [4.572, 3.502, 10.651], [7.002, 8.009, 10.651], [8.757, 1.246, 10.653], [5.465, 0.111, 10.653], [2.818, 10.264, 10.651], [3.709, 6.875, 10.652], [2.201, 6.069, 11.439], [8.816, 8.324, 11.439], [7.161, 6.307, 11.439], [10.571, 1.559, 11.437], [0.545, 4.052, 11.438], [6.385, 3.816, 11.438], [9.588, 10.816, 11.438], [4.631, 10.577, 11.438], [4.73, 1.799, 11.441], [2.975, 8.561, 11.438], [9.933, 3.156, 12.273], [8.177, 9.921, 12.271], [1.562, 7.667, 12.271], [8.847, 6.653, 12.27], [2.228, 4.397, 12.274], [5.748, 5.413, 12.271], [11.274, 11.161, 12.273], [3.317, 0.902, 12.272], [6.415, 2.145, 12.273], [4.66, 8.905, 12.271], [8.791, 4.62, 12.374], [11.221, 9.135, 12.374], [6.51, 8.753, 12.369], [8.265, 1.991, 12.373], [10.696, 6.504, 12.372], [6.359, 0.111, 12.374], [4.606, 6.876, 12.373], [2.174, 2.365, 12.375], [4.077, 4.248, 12.373], [2.327, 11.007, 12.373], [10.356, 3.026, 13.84], [8.524, 6.926, 13.844], [1.975, 7.56, 13.843], [8.588, 9.803, 13.843], [1.893, 4.684, 13.842], [3.726, 0.78, 13.844], [6.153, 5.295, 13.845], [10.276, 0.183, 13.842], [6.105, 2.434, 13.846], [4.346, 9.183, 13.845]], "held_atoms": [0, 1, 2, 3, 4, 5, 6, 7, 8, 9, 10, 11, 12, 13, 14, 15, 16, 17, 18, 19, 20, 21, 22, 23, 24, 25, 26, 27, 28, 29, 30, 31, 32, 33, 34, 35, 36, 37, 38, 39, 40, 41, 42, 43, 44, 45, 46, 47, 48, 49, 50, 51, 52, 53, 54, 55, 56, 57, 58, 59], "kicked_atoms": [160], "direction_of_the_kick": [0, 0, 1], "moves_of_over_0.2_Å_by_the_end_of_the_trial_at_8.636_eV": {"Al 126": [0.06, 0.15, 0.13], "O 133": [-0.03, 0.08, 0.22], "Al 140": [0.27, -0.07, 0.93], "F 150": [0.17, -0.2, 0.2], "F 160": [-0.45, 0.15, 3.31]}}, "run_times": ["r²SCAN relaxation in VASP (170 atoms): 444 s on 32 vCPUs (Intel Xeon).", "single point in VASP (r²SCAN), 7 runs (169 to 170 atoms): 101 to 611 s each on 32 vCPUs (AMD EPYC, Intel Xeon).", "single points of a free atom or molecule in VASP, in several spin states (r²SCAN) (1 atoms): 45 s on 16 vCPUs (AMD EPYC).", "a leg of a r²SCAN trajectory in VASP, 5 runs (170 atoms): 606 to 4,649 s each on 32 vCPUs (AMD EPYC, Intel Xeon).", "single points in VASP (r²SCAN, r²SCAN+rVV10, PBEsol, RPBE), 2 runs (169 to 170 atoms): 149 to 370 s each on 32 vCPUs (AMD EPYC, Intel Xeon).", "single points of a free atom or molecule in VASP, in several spin states (r²SCAN, r²SCAN+rVV10, PBEsol, RPBE) (1 atoms): 59 s on 16 vCPUs (AMD EPYC).", "r²SCAN single point in VASP, with Bader's charges by critic2 (170 atoms): 130 s on 32 vCPUs (AMD EPYC).", "single points in VASP (r²SCAN, HSE06), 2 runs (169 to 170 atoms): 964 to 1,715 s each on 32 vCPUs (AMD EPYC).", "single points of a free atom or molecule in VASP, in several spin states (r²SCAN, HSE06) (1 atoms): 47 s on 16 vCPUs (AMD EPYC)."]}